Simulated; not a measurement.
{"formula": "CrSb2", "space_group": "Pnnm", "property": "sound speeds, the Debye temperature, and rough estimates of the thermal conductivity", "method": {"name": "Christoffel's equation for sound, starting from the crystal as relaxed in PBE+U (U = 2.8 eV on Cr)", "program": "dft", "run_in": "PBE+U", "by_quantity": ["Debye temperature, longitudinal speed of sound, transverse speed of sound: PBE+U, from the elastic constants"], "in_general": "The elastic constants, from strained cells in the ground state's own method, give the speeds and the Debye temperature. Cahill's model gives the conductivity of a glass, and Slack's formula a rough one for the crystal, with no scattering calculated and the anharmonicity guessed from Poisson's ratio. In our test on 51 measured crystals, with r²SCAN's elastic constants, Slack's was typically off by a factor of 2.6, either way. The ground state's own program gives the stresses. Our own scripts fit the elastic constants to them, and apply the published formulas."}, "structure": {"cell": {"a": 6.409, "b": 7.232, "c": 3.28}, "sites": [["Cr", "2a", 0, 0, 0], ["Sb", "4g", 0.164, 0.3636, 0]], "relaxed_in": "PBE+U (U = 2.8 eV on Cr)", "starting_structure": "a measured one from the Crystallography Open Database"}, "values": {"longitudinal_sound_speed_of_a_polycrystal_in_km/s": 3.72, "shear_sound_speed_of_a_polycrystal_in_km/s": 2.04, "Debye_mean_of_the_sound_speeds_in_km/s": 2.26, "highest_sound_speed_in_any_direction_in_km/s": 3.95, "lowest_sound_speed_in_any_direction_in_km/s": 1.43, "acoustic_impedance_of_a_polycrystal_in_MRayl": 24.0, "Debye_temperature_from_the_elastic_constants_in_K": 229, "least_lattice_thermal_conductivity_at_300_K_by_Cahill's_model_in_W/(m_K)": 0.48, "lattice_thermal_conductivity_at_300_K_by_Slack's_formula_in_W/(m_K)": null}, "notes_on_the_results": {"notes": ["Sound, from the elastic constants by the DFT code's PBE+U: in a polycrystal 3.72 km/s lengthwise and 2.04 in shear, from a bulk modulus of 53.5 GPa, a shear modulus of 27.0 GPa and a density of 6.46 g/cm³. Its acoustic impedance is 24.0 MRayl.", "The three waves' speeds in km/s are 3.77, 2.49 and 2.17 along a; 3.92, 2.49 and 1.43 along b; 3.82, 2.17 and 1.43 along c. Over all directions they range from 1.43 to 3.95.", "Debye temperature: 229 K, from a mean speed of 2.26 km/s, which is over the single crystal's directions and weights the slowest waves most.", "Cahill's model gives 0.48 W/(m K) at 300 K for the conductivity that its lattice would have as a glass, which is roughly the least that it could have.", "In PBE+U it is a metal, whose electrons carry and scatter heat, so Slack's estimate is left out."]}, "run_times": {"this_calculation": ["PBE+U relaxation in a fixed cell for the elastic constants, 9 runs (12 atoms, 576 k-points, spin-polarised): from 81 s (3 steps) to 9.5 min (5 steps) on 16 vCPUs, summing to 44 min."]}}